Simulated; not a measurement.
{"step": "CH3CH(CH3)OH* → CH3CH(CH2)OH* + H*", "covered_by": "F*, 12 in the cell, or 10.7 a nm²", "face": "Mo(110)", "about": "Part of a network of reactions for the thermal atomic layer deposition of Mo on itself. The slab was cut from the crystal at rev-vdW-DF2's lattice (a = 3.149 Å), and is 6.7 Å thick, with its lowest 50% of atoms held. In rev-vdW-DF2's tests of this slab with Cl, CO and an adatom, a finer k-mesh than the energies' moved an energy of adsorption by up to 0.03 eV (1.5%), a wider cell (where the site was the same) by 0.02 eV (0.8%), and more held layers by 0.02 eV (0.9%), where the percentages are of those energies' mean size. ", "method": "Plane-wave PAW DFT in our DFT code. rev-vdW-DF2 made the structures and vibrations, from starts that learned potentials proposed, and r²SCAN+rVV10, optB88-vdW and RPBE are single points on those structures. optB88-vdW is close kin to rev-vdW-DF2, so their agreement shows little. RPBE has no dispersion, so it binds large fragments too weakly, to the slab and to each other. A star marks what is adsorbed. Energies are electronic, with no zero-point energy unless they say so. PET-MAD ran with D3 dispersion. The slab is Mo64, with its lowest 32 atoms held, in a cell of 1.12 nm² by 25 Å, with a dipole correction. Its k-mesh is 2×2 shifted for structures and 3×3 for energies, which are extrapolated from a Gaussian smearing of 0.2 eV. Each energy had a search for lower electronic states. rev-vdW-DF2's also tested for a magnet, and the other methods have spin only where it found one. In a bond or a structure the slab's atoms are marked (s) and the layer's (l), and z is from the slab's highest atom under the layer alone. Atoms count as bonded within 1.22 times the sum of their covalent radii plus 0.1 Å, and hollows of different stacking aren't told apart. Wavenumbers are with the slab held still, so by the reduced mass the stretch of a bond to one of its atoms is too low, by up to about half where that atom is much the lighter. The layer is held still too, so the stretch of a heavy atom's bond to one of its light atoms can be several times too low. The layer's copies are spectators, and whatever the equation names is added to them. Every structure has that same count, which stay whole on the slab but are arranged anew, and its energy is taken against the layer alone, as its own search arranged it, which needn't be the lowest way. What is added can squeeze the spectators into the rest of a small cell, which can cost more than on a wide face at this coverage. Only a metal atom that is added, bare or in a complex, may bond to spectators, and not if one of its ligands is their like. Any other bond to one counts as another species, and so as another step. Whether such a layer would form, or last at a process's temperature, isn't tested here. Each reactant and product is at its lowest found, in a cell of its own with the whole layer.", "the_layer_alone_in_rev-vdW-DF2": {"copies_by_their_bonds": {"F to 3 Mo": 8, "F to 2 Mo": 4}}, "search": "The learned potential PET-MAD began 18 scans and 40 guesses with the bonds half made, tried tops in 64 further arrangements of the spectators, and refined the lowest. DFT tried 3 of its lowest paths, and a lower one may exist. Moves between sites, of the spectators too, are taken to be faster than the step.", "known_errors": ["Against 15 barriers of small molecules on Ru, Rh, Ir and NiAl, derived from measurements (three are those of functionals that match molecular beams, one of them RPBE), the mean absolute error was 0.41 eV (46% of the mean size) in rev-vdW-DF2, 0.50 (55%) in r²SCAN+rVV10, 0.35 (39%) in optB88-vdW and 0.16 (18%) in RPBE. On average rev-vdW-DF2 put the 7 from the gas 0.56 eV (77%) too low, the 5 splittings on the surface 0.29 eV (31%) too low and the 3 recombinations 0.28 eV (22%) too high. In rev-vdW-DF2, 29 differences between them of over 0.2 eV (0.87 on average) were 58% off, and 86% had the right sign. So rev-vdW-DF2 missed our pass mark (0.2 eV and 25%, with differences under 50% off and 85% right in sign). RPBE met it. Trends between faces are barely tested. No measured case had a halogen, a precursor or a large ligand, or was on Mo or a silicide.", "That check is of clean faces. Among spectators only two values were checked, water's binding among O on Ru and CO's barrier to burning among O on Rh (with 0.44 of a layer, against the measured 0.5), and the mean absolute error was 0.18 eV (20% of the mean size) in rev-vdW-DF2, 0.33 (37%) in r²SCAN+rVV10, 0.18 (21%) in optB88-vdW and 0.27 (30%) in RPBE. These are too few for a pass.", "A lower arrangement may exist. A fragment that is no step's reactant has seldom had such a start.", "Of 161 random states and tops on covered faces, a search twice as long from another seed found one lower by over 0.1 eV for 29 (18%), by 1.12 eV at most, and only a higher one for 25. It found one for 1 of the 2 that had none.", "In 14 random cases with no spin in the narrower cells, VASP's r²SCAN+rVV10 gave the saddles' heights over their two ends within 0.008 eV of this program's on average (1.0% of their mean size), and 0.04 eV at worst."], "outcome": "The top is a saddle that was converged on DFT's forces, with a negative curvature along its mode. DFT relaxations from its two sides gave the structures before and after it. Those could stop at 0.05 eV/Å, so either may be a shelf and no true minimum.", "top_above_the_reactants_eV": {"covered": {"rev-vdW-DF2": 1.24, "r²SCAN+rVV10": 1.21, "optB88-vdW": 1.36, "RPBE": 1.66, "range": "0.45 eV, 33% of their mean size (0.15 eV without RPBE)"}, "clean": {"rev-vdW-DF2": 0.69, "r²SCAN+rVV10": 0.69, "optB88-vdW": 0.77, "RPBE": 0.97}}, "top_above_the_free_molecule_eV": {"covered": {"r²SCAN+rVV10": -0.33, "signs": "differ, but only by RPBE's"}, "clean": {"rev-vdW-DF2": -0.34, "r²SCAN+rVV10": -0.5, "optB88-vdW": -0.31, "RPBE": 0.84}}, "rise_of_the_top_from_the_clean_face_eV": {"rev-vdW-DF2": 0.09, "r²SCAN+rVV10": 0.17, "optB88-vdW": 0.06, "signs": "agree"}, "rates": {"about": "By transition-state theory, at kT/h over the highest in free energy of the top and the two sides, with no tunnelling, diffusion or count of equivalent paths. Where two fragments meet, a constant is per site, and is to be multiplied by both coverages. The adsorbate's atoms vibrate harmonically on a rigid slab, with imaginary modes and those under 50 cm⁻¹ raised to that, which understates the entropy of what is loosely bound. They leave out the layer's own vibrations and the entropy of its arrangements. The products apart have no energy here, so no rise to them is counted.", "°C": [200, 300, 400], "forward": {"rev-vdW-DF2_zero_point_change_to_the_top_eV": -0.17, "rev-vdW-DF2_prefactor_over_the_top_at_300_°C_per_s": "1.1e+12", "log10_rate_constant_per_s": {"rev-vdW-DF2": [0.6, 2.7, 4.1], "r²SCAN+rVV10": [1.0, 2.9, 4.3], "optB88-vdW": [-0.7, 1.6, 3.2], "RPBE": [-3.8, -1.0, 0.9], "range": [4.8, 3.9, 3.4], "range_without_RPBE": [1.7, 1.3, 1.1]}}, "from_the_gas": {"about": "Of an ideal gas that is trapped at every collision, and then either leaves or takes this step, on 15 sites a nm². It assumes a free way to where the path begins, which may be a ready hole in the layer, so the real chance may be orders of magnitude lower.", "collisions_per_site_and_s_at_10_Pa": [10000.0, 9500.0, 8700.0], "log10_chance_per_collision_if_the_way_in_is_free": {"rev-vdW-DF2": [-2.0, -2.6, -2.9], "r²SCAN+rVV10": [-1.2, -1.9, -2.3], "optB88-vdW": [-2.0, -2.5, -2.8], "RPBE": [-16.2, -14.3, -12.9], "range": [15.0, 12.4, 10.6], "range_without_RPBE": [0.8, 0.7, 0.6]}}}, "in_rev-vdW-DF2": {"apart": {"CH3CH(CH3)OH*": "O to 2 Mo", "H*": "H to 3 Mo"}, "along_the_path": {"before": {"eV_against_the_top_on_the_structures_mesh": -0.85, "parting_C7–H10_Å": 1.1, "bonded": "O to 2 Mo"}, "top": {"eV_against_the_top_on_the_structures_mesh": 0.0, "parting_C7–H10_Å": 1.6, "bonded": "C to 1 Mo; H to 2 Mo; O to 2 Mo"}, "after": {"eV_against_the_top_on_the_structures_mesh": -0.86, "parting_C7–H10_Å": 2.68, "bonded": "C to 2 Mo; H to 1 Mo; H to 2 Mo; O to 2 Mo"}}, "at_the_top": {"bonds_to_the_slab_Å": {"C7–Mo(s)": [2.43], "H10–Mo(s)": [1.8, 2.13], "O11–Mo(s)": [2.26, 2.27]}, "own_bonds_Å": {"C1–C5": 1.51, "C5–C7": 1.5, "C5–O11": 1.52}, "bader_charge_e": -0.22, "bader_charges_e": {"C1": 0.03, "C5": 0.34, "C7": -0.21, "O11": -1.09}, "work_function_eV": {"the_layer_alone": 5.59, "with_it": 4.73}, "wavenumbers_cm-1": "953i 67 124 167 217 236 256 311 422 459 482 541 665 682 758 898 967 993 1101 1105 1148 1267 1309 1351 1368 1400 1435 1437 1700 2949 2968 2983 3011 3017 3032 3283", "to_the_nearest_spectators_Å": ["H12–F(l) 1.79", "H9–F(l) 2.24", "H12–F(l) 2.48"]}}, "doubts": ["The barrier to getting through the layer from the gas has no estimate here, and may be what limits this step."], "run_times": ["a search for a fragment's layers with the learned potential PET-MAD (90 atoms): 5,253 s on 16 vCPUs (AMD EPYC).", "anneals by molecular dynamics, and relaxations with a learned potential, and not DFT (76 atoms): 202 s on one shared H100.", "relaxations with a learned potential, and not DFT (76 atoms): 2 s on one shared H100.", "rev-vdW-DF2 relaxation of a slab in our DFT code, 5 runs (76 atoms): 44 to 275 s each on 16 vCPUs (AMD EPYC, Intel Xeon).", "rev-vdW-DF2 single point on a slab in our DFT code, with a search for lower electronic states, 4 runs (76 to 88 atoms): 30 to 431 s each on 16 vCPUs (AMD EPYC, Intel Xeon).", "a search for a fragment's poses with the learned potential PET-MAD (76 atoms): 435 s on 16 vCPUs (AMD EPYC).", "a search for a step's saddles with the learned potential PET-MAD, 2 runs (76 to 88 atoms): 461 to 1,046 s each on 16 vCPUs (AMD EPYC).", "a search for a fragment's poses among spectators with the learned potential PET-MAD (88 atoms): 642 s on 16 vCPUs (Intel Xeon).", "rev-vdW-DF2 search for a saddle and its ends in our DFT code, with the learned potential PET-MAD choosing the steps (88 atoms): 1,332 s on 16 vCPUs (AMD EPYC).", "r²SCAN+rVV10 single point on a slab in our DFT code, with a search for lower electronic states, 2 runs (76 to 88 atoms): 131 to 190 s each on 16 vCPUs (AMD EPYC).", "optB88-vdW single point on a slab in our DFT code, with a search for lower electronic states, 2 runs (76 to 88 atoms): 52 to 96 s each on 16 vCPUs (AMD EPYC).", "RPBE single point on a slab in our DFT code, with a search for lower electronic states, 2 runs (76 to 88 atoms): 50 to 64 s each on 16 vCPUs (AMD EPYC).", "rev-vdW-DF2 force constants of an adsorbate by finite differences in our DFT code, 2 runs (88 atoms): 641 to 652 s each on 16 vCPUs (AMD EPYC)."]}